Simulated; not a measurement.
{"formula": "Re", "space_group": "P6_3/mmc", "property": "sound speeds, the Debye temperature, and rough estimates of the thermal conductivity", "method": {"name": "Christoffel's equation for sound, starting from the crystal as relaxed in LDA", "program": "dft", "run_in": "LDA", "by_quantity": ["Debye temperature, longitudinal speed of sound, transverse speed of sound: LDA, from the elastic constants"], "in_general": "The elastic constants, from strained cells in the ground state's own method, give the speeds and the Debye temperature. Cahill's model gives the conductivity of a glass, and Slack's formula a rough one for the crystal, with no scattering calculated and the anharmonicity guessed from Poisson's ratio. In our test on 51 measured crystals, with r²SCAN's elastic constants, Slack's was typically off by a factor of 2.6, either way. The ground state's own program gives the stresses. Our own scripts fit the elastic constants to them, and apply the published formulas."}, "structure": {"cell": {"a": 2.737, "c": 4.417}, "sites": [["Re", "2c", "1/3", "2/3", 0.25]], "relaxed_in": "LDA", "starting_structure": "a measured one from the Crystallography Open Database"}, "values": {"longitudinal_sound_speed_of_a_polycrystal_in_km/s": 5.56, "shear_sound_speed_of_a_polycrystal_in_km/s": 3.0, "Debye_mean_of_the_sound_speeds_in_km/s": 3.34, "highest_sound_speed_in_any_direction_in_km/s": 5.83, "lowest_sound_speed_in_any_direction_in_km/s": 2.88, "acoustic_impedance_of_a_polycrystal_in_MRayl": 119.9, "Debye_temperature_from_the_elastic_constants_in_K": 410, "least_lattice_thermal_conductivity_at_300_K_by_Cahill's_model_in_W/(m_K)": 0.96, "lattice_thermal_conductivity_at_300_K_by_Slack's_formula_in_W/(m_K)": null}, "notes_on_the_results": {"notes": ["Sound, from the elastic constants by the DFT code's LDA: in a polycrystal 5.56 km/s lengthwise and 3.00 in shear, from a bulk modulus of 408 GPa, a shear modulus of 194 GPa and a density of 21.57 g/cm³. Its acoustic impedance is 119.9 MRayl.", "The three waves' speeds in km/s are 5.60, 2.95 and 2.88 along a; 5.83, 2.88 and 2.88 along c. Over all directions they range from 2.88 to 5.83.", "Debye temperature: 410 K, from a mean speed of 3.34 km/s, which is over the single crystal's directions and weights the slowest waves most.", "Cahill's model gives 0.96 W/(m K) at 300 K for the conductivity that its lattice would have as a glass, which is roughly the least that it could have.", "In LDA it is a metal, whose electrons carry and scatter heat, so Slack's estimate is left out."]}, "run_times": {"this_calculation": ["LDA relaxation in a fixed cell for the elastic constants, 2 runs (2 atoms, 17,100 k-points, 1 step): 5 to 10 s each on 4 vCPUs.", "LDA relaxation in a fixed cell for the elastic constants, 2 runs (2 atoms, 17,100 k-points): 48 s (3 steps) and 58 s (4 steps) on 16 vCPUs (Intel Xeon).", "Together these used 29 vCPU-minutes."]}}